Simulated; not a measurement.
{"formula": "V3Ru2Ga2", "space_group": "R-3m", "property": "magnetic moments under pressure", "method": {"name": "r²SCAN, from cells of slightly less and more volume with the shape and atoms relaxed, at 0 K", "program": "dft", "known_error": "In our tests of r²SCAN on three strongly magnetic metals, the net moment's fall with pressure was within 12% of the measured one in two of them, but three times too small in YFe₂, and in 29 crystals whose d ln m/d ln V was 1 or more, another meta-GGA found no magnetic order in half, and typically differed by a factor of two in the rest."}, "caution": "The crystal's structure or ground state is in some doubt; see the notes after the results.", "structure": {"cell": {"a": 4.246, "c": 18.22}, "sites": [["V", "3a", 0, 0, 0], ["V", "6c", 0, 0, 0.1514], ["Ru", "6c", 0, 0, 0.2854], ["Ga", "6c", 0, 0, 0.4277]], "relaxed_in": "r²SCAN", "starting_structure": "a calculated one from the Alexandria database"}, "values": {"log_moment_slope_with_log_volume": 8.16, "hydrostatic_bulk_modulus_GPa": 194}, "ground_state": {"method": "r²SCAN", "program": "dft", "energy_above_hull_meV_per_atom": 16, "magnetic_order": "antiferromagnetic"}, "notes_on_the_results": {"notes": ["With 2% less and more volume (steps of 0.02 in ln V), and the shape and atoms relaxed, in the same magnetic order, the pressure changes by +4.07 and −3.70 GPa, which is a bulk modulus of 194 GPa. Each 1% of volume changes a by 0.33% and c by 0.34%.", "The integral of the spin density's size, which is 0.39 μB per atom, changes by −17.35% when squeezed and by +15.29% when stretched, so d ln m/d ln V is 8.16.", "The remaining notes are on the crystal's structure and ground state.", "Only some starts reach its moments, and DFT often gives such a metal moments that the real one lacks, so this one's may not be real."]}, "run_times": {"this_property": ["r²SCAN relaxation in a fixed cell, 5 runs (14 atoms, 578 k-points, spin-polarised): from 22 s (2 steps) to 38 s (5 steps) on 16 vCPUs (AMD EPYC), summing to 2.4 min."]}}